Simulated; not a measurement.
{"formula": "Y5Mo2O12", "space_group": "C2", "property": "a calculation that gave no result", "of": {"calculation": "a search for hops corrected by DFT", "settings": {"ion": "O", "by": "interstitial", "directions": 1}}, "method": {"name": "a search for hops corrected by DFT, for the crystal as relaxed in r²SCAN+U (U = 2.7 eV on Mo)", "program": "UPET 0.3.1, and the DFT code"}, "notes": ["Those differ slightly, which adds to the error of any difference between the runs, and can by itself fail a check.", "The remaining notes are on the crystal's structure and ground state.", "The gap in r²SCAN+U may be too narrow, but a U on Mo or W can also open a gap in a crystal that is really a metal.", "r²SCAN+U can choose the wrong magnetic order, or give one to a crystal that really has none.", "With a U, an order of the d orbitals can distort a crystal far more than it really does."], "structure": {"cell": {"a": 12.268, "b": 5.753, "c": 7.484, "beta": 107.96}, "sites": [["Y", "2a", 0, 0, 0], ["Y", "4c", 0.1864, 0.5042, 0.3231], ["Y", "4c", 0.1949, 0.4998, 0.861], ["Mo", "2b", 0, 0.2381, 0.5], ["Mo", "2b", 0, 0.7938, 0.5], ["O", "4c", 0.0003, 0.0137, 0.2972], ["O", "4c", 0.0004, 0.5124, 0.6831], ["O", "4c", 0.1535, 0.7502, 0.0728], ["O", "4c", 0.1562, 0.2539, 0.0774], ["O", "4c", 0.1589, 0.7503, 0.5816], ["O", "4c", 0.1684, 0.2654, 0.5835]], "relaxed_in": "r²SCAN+U (U = 2.7 eV on Mo)", "starting_structure": "a measured one from the Crystallography Open Database"}, "ground_state": {"method": "r²SCAN+U", "program": "dft", "energy_above_hull_meV_per_atom": 0, "magnetic_order": "ferromagnetic"}, "notes_on_the_results": {"notes": ["No barrier is given for interstitial O, since DFT didn't settle the saddle in 10 steps from the learned potential's structure. The search ran in the learned potential PET-OMat, in a supercell of 76 atoms that repeats every 9.4 Å, with the crystal's lattice held. The interstitial is made by adding O²⁻, against a uniform background charge. As the potential relaxes it in this supercell, without DFT, the interstitial can rest in several forms. Form A is a pair of O atoms 2.26 Å apart that share one O1 site. Form B, which is 0.15 eV higher, is a pair of O atoms 2.40 Å apart that share one O1 site. Form C, which is 0.16 eV higher, is a pair of O atoms 2.38 Å apart that share one O6 site. Form D, which is 0.16 eV higher, is spread out, with 3 O atoms off their sites in place of 2, whose sites span 2.88 Å. Form E, which is 0.19 eV higher, is a pair of O atoms 2.38 Å apart that share one O1 site. In r²SCAN+U, form A is the lowest, and form D is 0.12 eV higher, form C is 0.12 eV higher, form B is 0.26 eV higher and form E is 0.32 eV higher. Energies are counted from the interstitial's lowest form, and the potential's values, in the same supercell, are in brackets. Those values, all of the potential's other figures below and the lengths of the hops come from structures that the potential relaxed and DFT didn't. The interstitial's hop calculated in r²SCAN+U is one from form A to form B, in which 4 atoms move together, by 2.79, 2.19, 1.06 and 1.01 Å, with its saddle at 2.09 eV (1.39). DFT's steps broke off before they had settled the saddle at 2.09 eV, so that energy is only the last step's, and is no result. The potential's own energies, on structures that it relaxed and DFT didn't, give 1.39 eV in this supercell. Taken as they stand, DFT's give a path along ⟨110⟩ at 2.09 eV. That figure comes from a run that broke down, so it is no result. The path also needs 1 other kind of hop, with a lower saddle, which only the potential calculated. In the supercell the potential has 1.48 eV for the saddle that limits its own easiest path, and on the same structures, with no atom moved, a second potential, MACE-MPA-0, has 1.24 eV.", "The remaining notes are on the crystal's structure and ground state.", "The crystal's relaxation began in space group C2/m with 19 atoms in the primitive cell, and didn't keep that symmetry."]}, "run_times": {"this_calculation": ["The learned potential PET-OMat, relaxations and nudged elastic bands for an interstitial's hops, then single points of the smaller cell in MACE-MPA-0 (77 atoms, at least 61 paths, minima and saddles relaxed again with 305 atoms): 2.6 h on 16 vCPUs (AMD EPYC).", "The learned potential PET-OMat, finite-difference Hessian to precondition DFT's steps, 6 runs (77 atoms): 46 to 65 s each on 4 vCPUs (AMD EPYC), summing to 5.5 min.", "r²SCAN+U single point, 6 runs (77 atoms, 1 k-point, spin-polarised, charged cell): 61 s to 4.4 min each on 4 vCPUs, summing to 11 min.", "r²SCAN+U single point, 39 runs (77 atoms, 1 k-point, spin-polarised, charged cell): 55 s to 3.4 min each on 4 vCPUs (AMD EPYC), summing to 50 min.", "r²SCAN+U single point (77 atoms, 1 k-point, spin-polarised, charged cell): 5.4 min on 4 vCPUs (AMD EPYC).", "r²SCAN+U single point, 2 runs (77 atoms, 1 k-point, spin-polarised, charged cell): 3.6 to 4.8 min each on 16 vCPUs (AMD EPYC).", "r²SCAN+U single point, with its SCF unconverged, 2 runs (77 atoms, 1 k-point, spin-polarised, charged cell): 9.2 to 9.8 min each on 4 vCPUs (AMD EPYC).", "Together these used 50 vCPU-hours."]}}